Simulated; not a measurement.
{"formula": "Ca6Tc3O14", "space_group": "P3", "property": "magnetic ground state among collinear orders", "method": {"name": "r²SCAN", "program": "dft", "known_error": "On insulators without a U in our tests, it told rightly whether a magnet has a net moment or is an antiferromagnet in 124 of 135, missed measured ordered moments by 0.4 μB on average, and gave an order to 9 of 22 that really have none. Its competing phases and elements may have used any of our builds. Put on one zero, their energies agreed within 0.13 meV per atom in nine of ten, but about one magnetic run in fifty ended in another state."}, "notes": ["The moments are spins alone, and a site's is that within a sphere whose radius is about 0.4 of its atom's shortest bond. That holds only a third to three quarters of a 4d or 5d ion's spin.", "A label such as Tc1 counts that element's sites, in the structure's order."], "caution": "Some of these results are doubtful; see the notes after them.", "values": {"magnetic_order": "ferrimagnetic", "kind_of_order_is_decided_in_this_method": false, "net_moment_μB_per_formula_unit": 1.0, "magnetisation_T": 0.038, "site_moments_μB": {"Tc1": -0.9, "Tc2": 0.48, "Tc3": 0.99, "O1": -0.06, "O2": 0.03, "O3": -0.12, "O4": [0.09, 0.03], "O5": [0.08, 0.05], "O6": 0.04}, "list_of_orders_from_another_structure_or_filling": [{"order": "the ground state's order (spins opposed in none of the Tc2–Tc3 pairs at 4.66 Å, all of the Tc1–Tc3 pairs at 5.11 Å and none of the Tc1–Tc1 pairs at 5.28 Å)", "energy_meV_per_magnetic_atom": -1.1}, {"order": "spins opposed in none of the Tc2–Tc3 pairs at 4.66 Å, none of the Tc1–Tc3 pairs at 5.11 Å and all of the Tc1–Tc1 pairs at 5.28 Å", "energy_meV_per_magnetic_atom": -0.4}, {"order": "parallel spins", "energy_meV_per_magnetic_atom": 0}, {"order": "spins opposed in all of the Tc2–Tc3 pairs at 4.66 Å, all of the Tc1–Tc3 pairs at 5.11 Å and all of the Tc1–Tc1 pairs at 5.28 Å", "energy_meV_per_magnetic_atom": 7.1}]}, "structure": {"cell": {"a": 8.192, "c": 5.28}, "sites": [["Ca", "3d", 0.0107, 0.4609, 0], ["Ca", "3d", 0.2888, 0.1935, 0.457], ["Tc", "1a", 0, 0, 0.0033], ["Tc", "1b", "1/3", "2/3", 0.5441], ["Tc", "1c", "2/3", "1/3", 0.6287], ["O", "1a", 0, 0, 0.6601], ["O", "1b", "1/3", "2/3", 0.2061], ["O", "3d", 0.0796, 0.2232, 0.1722], ["O", "3d", 0.2026, 0.7596, 0.692], ["O", "3d", 0.4415, 0.2448, 0.8428], ["O", "3d", 0.5301, 0.1076, 0.4118]], "relaxed_in": "r²SCAN", "starting_structure": "a calculated one from the Alexandria database"}, "ground_state": {"method": "r²SCAN", "program": "dft", "energy_above_hull_meV_per_atom": 62}, "notes_on_the_results": {"notes": ["By their coarse meshes of k-points, the list's energies can be several meV off.", "The runs in the list of orders had another structure, spin state or filling of the orbitals than the ground state, so their energies don't measure the coupling of its spins.", "The magnetic order is undecided, since the lowest states are too close to rank with confidence. One of them has opposed spins and no net moment, and the values are for another. Spins are opposed in all of the Tc1–Tc3 pairs at 5.13 Å and in none of the Tc1–Tc1 pairs at 5.28 Å.", "This is the lowest state found from 25 collinear starts. The list's distances and energies, per magnetic atom, are from rougher runs with fewer k-points, on one structure close to the final one. With the two compared states relaxed and with the full k-points, this state lies 1.1 meV per magnetic atom below parallel spins. The gap depends on the order: in r²SCAN and on the same k-points, another state, with opposed spins and no net moment, has a gap of 0.22 eV. The list leaves out further states, from +11.2 up. The atoms that count as magnetic here are 2/3 of the Tc.", "Parallel spins gain 33 meV per magnetic atom on leaving the crystal's symmetry, under which the electrons share a degenerate level's orbitals equally. That comes from filling some of those orbitals rather than others, together with the distortion, and mostly from the filling if the atoms hardly move. The comparison of the orders allows for it.", "A distortion to a lower symmetry strains the crystal by up to 0.7% and shifts atoms by up to 0.09 Å, which is averaged out in the structure that is given. Before that averaging, Tc3 has 6 O at 1.94 to 2.04 Å.", "Without a U, the gap in r²SCAN of a compound with moments on an open d shell can be several times too narrow."]}}